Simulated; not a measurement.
{"formula": "LuPS4", "space_group": "P2_1/c", "property": "surface energy and band edges", "of": {"face": "(0 1 0)", "termination": "half a plane of S, with half a plane of S at 0.62 Å, Lu at 1.41 Å, PS at 1.76 Å, 2 S at 1.89 Å, PS at 2.02 Å, Lu at 2.36 Å, 2 S at 3.19 Å, 2 S at 3.81 Å and Lu at 4.63 Å beneath it as cut"}, "method": {"name": "r²SCAN+rVV10 on a slab, with HSE06 for the band edges that are marked so", "program": "dft", "known_error": "In our tests on ten faces, ionisation energies were on average 0.4 eV off in HSE06 and 0.8 in r²SCAN, and up to 1.1 and 1.7 too low (MgO), and seven faces' affinities 0.3 and 0.4 eV off on average, and up to 0.9 and 1.2; the surface energy is untested."}, "notes": ["Layers, chains or molecules can stay where the learned potential left them, with forces under the limit, so the outer atoms' moves are unsure.", "The cut isn't flat, but goes round some atoms.", "The cut breaks 7.0 Lu–S (2.77 to 2.85 Å) bonds per nm², for the two new faces together.", "The slab is bare and stoichiometric. A learned potential (PET-OMat) chose its cut and starting positions, from which r²SCAN+rVV10 relaxed it, with its middle held. A reconstruction may have been missed.", "The remaining notes are on the crystal's structure and ground state.", "The gap in r²SCAN+rVV10 is typically 20 to 30% too narrow, by our tests."], "caution": "Some of these results are doubtful; see the notes after them.", "structure": {"cell": {"a": 8.128, "b": 6.43, "c": 12.464, "beta": 122.48}, "sites": [["Lu", "4e", 0.0608, 0.1761, 0.1662], ["P", "4e", 0.2009, 0.2272, 0.4661], ["S", "4e", 0.0871, 0.7332, 0.5894], ["S", "4e", 0.2346, 0.5439, 0.8917], ["S", "4e", 0.2547, 0.0522, 0.8696], ["S", "4e", 0.3738, 0.2458, 0.6556]], "relaxed_in": "r²SCAN+rVV10", "starting_structure": "a measured one from the Crystallography Open Database", "slab": {"atoms": 72, "thickness_A": 19.3, "surface_cell": {"a": 8.13, "b": 10.61, "gamma": 82.2}}}, "values": {"surface_energy_J_per_m2": 0.34, "ionisation_energy_eV": 6.8, "electron_affinity_eV": 4.39, "ionisation_energy_hse06_eV": 7.24, "electron_affinity_hse06_eV": 4.11, "gap_at_face_eV": 2.41, "tensile_surface_stress_averaged_over_directions_N_per_m": -0.2, "outer_atoms_move_out_from_slab_middle_A": {"S": -0.27}}, "ground_state": {"method": "r²SCAN+rVV10", "program": "dft", "energy_above_hull_meV_per_atom": 0, "magnetic_order": "none"}, "notes_on_the_results": {"notes": ["Relaxing moves S atoms by up to 1.1 Å, so the values are of a face that has rearranged, and may no longer end as it was cut."]}, "run_times": {"this_property": ["The learned potential PET-OMat, first guess at the structure, which DFT may not use (24 atoms): 12 s on 4 vCPUs (AMD EPYC).", "The learned potential PET-OMat, screening and relaxations of candidate slabs, 4 runs: from 1.7 min (at most 128 atoms, 1 face) to 4.9 min (at most 128 atoms, 13 faces) on 16 vCPUs, summing to 12 min.", "r²SCAN+rVV10 relaxation in a fixed cell, 8 runs (cell with vacuum): from 35 s (48 atoms, 4 k-points, 5 steps) to 2.4 min (120 atoms, 4 k-points, 6 steps) on 16 vCPUs, summing to 10 min.", "r²SCAN+rVV10 single point, 10 runs (cell with vacuum): from 16 s (72 atoms, 6 k-points) to 88 s (120 atoms, 4 k-points) on 16 vCPUs, summing to 6.1 min.", "r²SCAN+rVV10 single point, 3 runs: from 15 s to 18 s (both of those: 24 atoms, 24 k-points) on 4 vCPUs (AMD EPYC), summing to 51 s.", "r²SCAN+rVV10 single point (24 atoms, 32 k-points): 11 s on 16 vCPUs (AMD EPYC).", "r²SCAN+rVV10 single point with band energies, 4 runs (cell with vacuum): from 47 s (72 atoms, 8 k-points, bands at 14 k-points) to 4.7 min (120 atoms, 4 k-points, bands at 14 k-points) on 16 vCPUs, summing to 11 min.", "r²SCAN+rVV10 single point with band energies, 2 runs (24 atoms, 18 k-points, bands at 1 k-point): 11 s each on 4 vCPUs (AMD EPYC).", "HSE06 single point with band energies (24 atoms, 18 k-points, bands at 1 k-point): 34 s on 16 vCPUs (AMD EPYC).", "HSE06 single point, 3 runs (cell with vacuum): from 55 s (48 atoms, 2 k-points) to 79 s (48 atoms, 4 k-points) on 16 vCPUs, summing to 3.4 min.", "Together these used 12 vCPU-hours.", "These runs were for 4 cuts of its faces together."]}}